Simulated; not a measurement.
{"formula": "V4WMn", "space_group": "P2/m", "property": "magnetocrystalline anisotropy and orbital moments", "method": {"name": "r²SCAN with spin–orbit coupling, in the projected form, by second variation, summed by tetrahedra, without the spins' canting", "program": "dft", "known_error": "On 20 ferromagnetic metals in our tests, given their measured structures and orders, it had the measured easy direction for 16 and the anisotropy constant within a factor of two for 10, but another order can reverse its sign. r²SCAN has no unique form for spins that can tilt. On 60 random magnets with small cells, in the DFT code but with smearing, older PAW data and coarser k-meshes, the spin–orbit part in its multicollinear form, which we trust less, differed from the projected form's by a median of 21%, and had the other sign for 6."}, "notes": ["The anisotropy is for 0 K, and includes the dipolar energy. We haven't tested the orbital moments against measurements.", "The remaining notes are on the crystal's structure and ground state.", "r²SCAN can give a metal moments that are too large, or that the real one lacks, and can choose the wrong order."], "caution": "Some of these results are doubtful; see the notes after them.", "structure": {"cell": {"a": 2.656, "b": 4.169, "c": 7.369, "beta": 89.26}, "sites": [["V", "2m", 0.3351, 0, 0.3387], ["V", "2n", 0.3322, 0.5, 0.8284], ["W", "1a", 0, 0, 0], ["Mn", "1f", 0, 0.5, 0.5]], "relaxed_in": "r²SCAN", "starting_structure": "a calculated one from the Alexandria database"}, "values": {"anisotropy_constant_MJ_per_m3": 0.11, "anisotropy_energy_meV_per_magnetic_atom": 0.012, "easy_axis": "[−0.06 0 1]", "hard_axis": "b", "direction_is_clear_of_the_k_point_error": true, "orbital_moments_μB": {"spins along [−0.06 0 1]": {"V1": -0.025, "V2": -0.029, "Mn": 0.002}, "spins along a": {"V1": -0.033, "V2": -0.035, "Mn": 0.009}}}, "ground_state": {"method": "r²SCAN", "program": "dft", "energy_above_hull_meV_per_atom": 44, "magnetic_order": "antiferromagnetic"}, "notes_on_the_results": {"notes": ["In the calculated order, spins are opposed in all of the V1–V1 pairs at 2.54 Å and in all of the Mn–V1 pairs at 2.55 Å. An element's sites are numbered as they come in the structure. The real crystal's pattern can be another.", "Spin–orbit coupling is added to the collinear state by second variation. In r²SCAN the spin moments within atomic spheres are V1 ±1.09, V2 ±0.63, Mn ±2.50 μB. The magnetic atoms are taken to be those of V1, V2 and Mn.", "The easiest direction is [−0.06 0 1]. Spins along a cost 0.0116 meV per magnetic atom more, and along b, the hardest, 0.0653. The barrier between the first two is K = 0.114 MJ/m³, to within about 0.043 from the k-points and how they are summed.", "In meV per magnetic atom, the energy along a less that along [−0.06 0 1] is made of +0.0129 from spin–orbit coupling in second variation with smearing, −0.0057 from removing the smearing and +0.0044 from the dipolar fields between the atoms (without a sample's shape). Half the change in each element's spin–orbit energy is V +0.0237, W +0.0021, Mn −0.0117. That splits what two elements cause together equally between them, and would add up to the first part if second order were exact.", "Orbital moments are means over a site's atoms, projected on orthogonalised (Löwdin) atomic orbitals, in second variation, and positive where parallel to the atom's spin.", "The elements' parts nearly cancel, so second variation may be far off a self-consistent result.", "The dipolar part is summed over the spin density of the run without spin–orbit coupling. It leaves out each atom's field on itself, taking an atom to be all the points that lie nearest to it. With touching spheres as the atoms, it would be +0.0042 meV per magnetic atom, in place of +0.0044.", "In its projected form, r²SCAN sees the spin density only along the direction that is being tested, so a tilt of the spins away from that direction has no exchange field. Symmetry lets the spins cant when they lie along some of these directions. The projected form leaves out the energy of that canting, which can exceed the whole anisotropy, and reverse its sign.", "The finest k-mesh has 2,016 points. The directions' energies are summed on it by tetrahedra, which have no smearing but converge more slowly with the k-mesh. The density, the spin and orbital moments and the elements' shares have a Gaussian smearing of 0.1 eV. The PAW data and the cutoff, of 528 eV, are the defaults of the DFT code."]}, "run_times": {"this_property": ["r²SCAN single point (12 atoms, 252 k-points, spin-polarised): 26 s on 8 vCPUs (Intel Xeon).", "NumPy and SciPy, dipolar sum over the spin density: 4 s on 8 vCPUs (Intel Xeon).", "r²SCAN single point with force-theorem magnetic anisotropy, continued from the converged state (12 atoms, 252 k-points, 2,016-point k-mesh for the non-self-consistent bands, spin-polarised): 4.3 min on 8 vCPUs (Intel Xeon).", "Together these used 39 vCPU-minutes."]}}